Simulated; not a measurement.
{"formula": "NbMo2O6", "space_group": "P4_2nm", "property": "orbital make-up of the electronic states", "method": {"name": "r²SCAN+U (U = 2.7 eV on Mo), with Löwdin's projections of the states", "program": "our DFT code", "known_error": "In our tests on eleven compounds of Cr to Ni, VASP's U, which acts on other orbitals than our DFT code's, gave the d states 1 to 9 points more of the valence edge, in one made the lowest empty state another band's, and moved the d states' centre up by up to 0.4 eV and the anion's p down by up to 0.6 in the five where those were compared, while another choice of orbitals often changes a share by 10 to 60% of itself."}, "notes": ["Our DFT code projects the states on free atoms' orbitals, made orthogonal by Löwdin's method, and our own script averages over energy, so counts and shares are approximate.", "A shell's centre is the mean energy of the middle 80% of its filled states, over all its element's atoms, and its marks are the means around their 10% and 90% points. Its count includes its share of the bonds, so a formally empty shell has one too.", "What a shell has below the lowest energy that is counted, as in the 2s bands of N, O and F, is left out, so its count can be short.", "Energies are from the valence-band top, and states are counted down to −12 eV. A shell may have gaps between its marks, so its centre is a mean and needn't be a level. Weight in a distant band can pull a mark far out, and the centre too.", "The U lowers the filled states of the shell that it acts on and raises the empty ones, so these figures depend on its size.", "The shares of the highest filled and the lowest empty state are means over any states that are degenerate with them. Those within 0.3 eV can differ, since a flatter band nearby can outweigh that state.", "The rest of the states lies in shells that aren't named, such as most elements' outer s, or in no orbital, as between the atoms. Most metals' empty p shells aren't projected on, so their neighbours' counts and shares take in part of that weight.", "The remaining notes are on the crystal's structure and ground state.", "The gap in r²SCAN+U may be too narrow, but a U on Mo or W can also open a gap in a crystal that is really a metal.", "r²SCAN+U can choose the wrong magnetic order, or give one to a crystal that really has none.", "With a U, an order of the d orbitals can distort a crystal far more than it really does."], "caution": "The crystal's structure or ground state is in some doubt; see the notes after the results.", "values": {"filled_shells": {"Nb 4d": {"electrons_per_atom": 2.5, "centre_eV": -5.53, "lower_mark_eV": -7.0, "upper_mark_eV": -2.3}, "Mo 4d": {"electrons_per_atom": 3.9, "centre_eV": -3.53, "lower_mark_eV": -6.8, "upper_mark_eV": -0.6}, "O 2p": {"electrons_per_atom": 4.9, "centre_eV": -4.36, "lower_mark_eV": -6.6, "upper_mark_eV": -2.2}}, "shares_within_0.3_eV_of_the_valence_band_top_percent": {"Mo 4d": 54, "O 2p": 36, "Nb 4d": 8, "the rest": 2}, "shares_within_0.3_eV_of_the_conduction_band_bottom_percent": {"Mo 4d": 59, "O 2p": 23, "Nb 4d": 16, "the rest": 2}, "shares_of_the_highest_filled_state_percent": {"Mo 4d": 51, "O 2p": 36, "Nb 4d": 10, "the rest": 3}, "shares_of_the_lowest_empty_state_percent": {"Mo 4d": 53, "Nb 4d": 27, "O 2p": 18, "the rest": 2}}, "structure": {"cell": {"a": 4.763, "c": 9.39}, "sites": [["Nb", "2a", 0, 0, 0], ["Mo", "2a", 0, 0, 0.3327], ["Mo", "2a", 0, 0, 0.6638], ["O", "4c", 0.1903, 0.1903, 0.1585], ["O", "4c", 0.2019, 0.2019, 0.8383], ["O", "4c", 0.2058, 0.2058, 0.4926]], "relaxed_in": "r²SCAN+U (U = 2.7 eV on Mo)", "starting_structure": "a calculated one from the Alexandria database"}, "ground_state": {"method": "r²SCAN+U", "program": "our DFT code", "energy_above_hull_meV_per_atom": 10, "magnetic_order": "antiferromagnetic"}, "notes_on_the_results": {"notes": ["The remaining notes are on the crystal's structure and ground state.", "The crystal's relaxation began in space group P4_2/mnm with 18 atoms in the primitive cell, and didn't keep that symmetry.", "The electrons with a U may settle in several states, and this is the lowest that a search found in this cell.", "A U works against bonds between atoms of Mo or W, and favours moments in their place: in our tests with r²SCAN, it removed the pairs of MoO₂'s measured structure, and took the real La₂Mo₂O₇ from 9 to 67 meV per atom above the hull. Here such atoms have moments and lie near enough to bond, so those moments, the structure and any gap may be false, and the crystal may seem more stable than it is."]}, "run_times": {"this_property": ["Our DFT code, r²SCAN+U single point with density of states (18 atoms, 108 k-points, 864-point k-mesh for the density of states, spin-polarised): 82 s on 16 vCPUs (AMD EPYC)."]}}